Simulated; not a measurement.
{"formula": "Ba2LaThO6", "space_group": "P2_1/c", "property": "magnetic ground state among collinear orders", "method": {"name": "r²SCAN", "program": "dft", "known_error": "On oxides and halides that come out as metals without a U in our tests, it told rightly whether a magnet has a net moment or is an antiferromagnet in 25 of 44, and gave moments to 32 of 38 that have no magnetic order. Its competing phases and elements may have used any of our builds. Put on one zero, their energies agreed within 0.13 meV per atom in nine of ten, but about one magnetic run in fifty ended in another state."}, "notes": ["The moments are spins alone, and a site's is that within a sphere whose radius is about 0.4 of its atom's shortest bond.", "A label such as O1 counts that element's sites, in the structure's order.", "The values with spin–orbit coupling rest on a further run, with no atom moved and the spins started along c. All the others leave it out.", "r²SCAN can give a metal moments that are too large, or that the real one lacks, and can choose the wrong order."], "caution": "Some of these results are doubtful; see the notes after them.", "structure": {"cell": {"a": 6.363, "b": 6.424, "c": 11.04, "beta": 125.14}, "sites": [["Ba", "4e", 0.2384, 0.0347, 0.7493], ["La", "2a", 0, 0, 0], ["Th", "2d", 0.5, 0, 0.5], ["O", "4e", 0.166, 0.2054, 0.449], ["O", "4e", 0.2408, 0.7177, 0.4465], ["O", "4e", 0.3516, 0.034, 0.2564]], "relaxed_in": "r²SCAN", "starting_structure": "a calculated one from the Alexandria database"}, "values": {"magnetic_order": "ferromagnetic", "kind_of_order_is_decided_in_this_method": false, "net_moment_μB_per_formula_unit": 1.0, "magnetisation_T": 0.063, "site_moments_μB": {"La": 0.04, "Th": 0.07, "O1": 0.15, "O2": 0.15, "O3": 0.15}, "spin_polarisation_at_fermi_level_percent": -100, "whole_band_gap_of_the_insulating_spin_eV": 5.16, "with_spin_orbit": {"sizes_of_spin_moments_μB": {"O": 0.12}, "net_spin_moment_μB_per_formula_unit": 0.8}, "without_it_on_the_same_k_points": {"sizes_of_spin_moments_μB": {"O": 0.15}, "net_spin_moment_μB_per_formula_unit": 1.0}, "list_of_orders": [{"order": "parallel spins", "energy_meV_per_magnetic_atom": 0}, {"order": "spins opposed in none of the O1–O3 pairs at 3.16 Å, none of the O1–O2 pairs at 3.17 Å and half of the O2–O3 pairs at 3.30 Å", "energy_meV_per_magnetic_atom": 0.6}, {"order": "spins opposed in none of the O1–O3 pairs at 3.16 Å, none of the O1–O2 pairs at 3.17 Å and all of the O2–O3 pairs at 3.30 Å", "energy_meV_per_magnetic_atom": 0.7}]}, "ground_state": {"method": "r²SCAN", "program": "dft", "energy_above_hull_meV_per_atom": 86}, "notes_on_the_results": {"notes": ["By their coarse meshes of k-points, the list's energies can be several meV off.", "The polarisation is averaged over about 0.1 eV, and is negative since it favours the minority spin.", "The magnetic order is undecided, since the lowest states are too close to rank with confidence. One of them has opposed spins and no net moment, and the values are for another.", "No state is clearly lower than this one, of those found from 14 collinear starts. The list's distances and energies, per O, are from rougher runs with fewer k-points, on the structure relaxed from parallel spins. With the two compared states relaxed and with the full k-points, the best other state lies 0.4 meV per O higher. The list leaves out further states, from +0.9 up. One rougher run, whose opposed spins are slight within the atomic spheres, ended 2.2 meV per O above parallel spins, and isn't counted among the other states.", "It is a half-metal, with its gap in the majority spin. The crystal's carriers and moments are those of holes in its anions' p bands. A functional without exact exchange spreads such holes too far, and so can a hybrid on the same symmetric structure. A real crystal would probably trap them, on single anions or in bonds between two, and not be a magnetic metal."]}}